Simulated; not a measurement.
{"formula": "Y4Ni2AlGe4", "space_group": "C2/m", "property": "plasma frequency and Fermi velocity", "method": {"name": "r²SCAN", "program": "The DFT code and BoltzTraP2 26.3.1", "known_error": "In our tests on 28 metals, its plasma frequencies missed the measured ones by 13% in the median and were mostly too high, most of all in the magnets Fe and FeSn, at 1.7 and 2.6 times the measured."}, "notes": ["BoltzTraP2 interpolated the bands from 2130 irreducible k-points. The sums over the Fermi surface are at 300 K, without spin–orbit coupling. The plasma frequency is Drude's, unscreened. All electrons are taken to have one mean free path λ, which isn't calculated. Correlations that make electrons heavier are left out."], "values": {"plasma_frequency_eV": 2.6, "rms_fermi_velocity_1e5_m_per_s": 3.96, "resistivity_times_mean_free_path_1e-16_ohm_m2": 30.4, "lowest_plasma_frequency_eV": 2.23, "highest_plasma_frequency_eV": 2.86, "resistivity_times_mean_free_path_along_best_axis_1e-16_ohm_m2": 25.5, "resistivity_times_mean_free_path_along_worst_axis_1e-16_ohm_m2": 38.1}, "structure": {"cell": {"a": 15.248, "b": 4.237, "c": 6.931, "beta": 108.41}, "sites": [["Y", "4i", 0.3467, 0, 0.0601], ["Y", "4i", 0.4079, 0, 0.6091], ["Ni", "4i", 0.2157, 0, 0.6506], ["Al", "2a", 0, 0, 0], ["Ge", "4i", 0.0627, 0, 0.6691], ["Ge", "4i", 0.2032, 0, 0.2739]], "relaxed_in": "r²SCAN", "starting_structure": "a calculated one from the Open Quantum Materials Database"}, "ground_state": {"method": "r²SCAN", "program": "dft", "energy_above_hull_meV_per_atom": 45, "magnetic_order": "none"}, "notes_on_the_results": {"notes": ["The plasma frequency is 2.86 eV along b, 2.67 at 20° from [101] and 2.23 at 23° from [10−1], with a root mean square of 2.60. On their own k-mesh, these sums have 0.32 states per eV and atom at the Fermi level.", "The resistivity times λ is 25.5 × 10⁻¹⁶ Ω m² along b, 30.0 at 14° from [101] and 38.1 at 23° from c, with a harmonic mean of 30.4."]}, "run_times": {"this_property": ["r²SCAN single point with band energies, 8 runs (11 atoms, 225 k-points): from 13 s (bands at 112 k-points) to 32 s (bands at 1,065 k-points) on 16 vCPUs (AMD EPYC), summing to 3.0 min.", "BoltzTraP2, band interpolation and Boltzmann transport, 4 runs (11 atoms, 6 bands): from 3 s (112 irreducible k-points) to 25 s (2,130 irreducible k-points) on 4 vCPUs (AMD EPYC), summing to 35 s.", "Together these used 51 vCPU-minutes."]}}